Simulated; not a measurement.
{"formula": "Y5Si4", "space_group": "Pnma", "property": "magnetic moments under pressure", "method": {"name": "r²SCAN, from cells of slightly less and more volume with the shape and atoms relaxed, at 0 K", "program": "dft", "known_error": "In our tests of r²SCAN on three strongly magnetic metals, the net moment's fall with pressure was within 12% of the measured one in two of them, but three times too small in YFe₂, and in 29 crystals whose d ln m/d ln V was 1 or more, another meta-GGA found no magnetic order in half, and typically differed by a factor of two in the rest."}, "caution": "Some of these results are doubtful; see the notes after them.", "structure": {"cell": {"a": 7.468, "b": 14.657, "c": 7.683}, "sites": [["Y", "4c", 0.1411, 0.25, 0.0099], ["Y", "8d", 0.0333, 0.598, 0.6835], ["Y", "8d", 0.1862, 0.622, 0.1788], ["Si", "4c", 0.0173, 0.25, 0.6012], ["Si", "4c", 0.2561, 0.25, 0.375], ["Si", "8d", 0.1406, 0.0416, 0.9743]], "relaxed_in": "r²SCAN", "starting_structure": "a calculated one from the Materials Project"}, "values": {"log_moment_slope_with_log_volume": 0.63, "hydrostatic_bulk_modulus_GPa": 77.3}, "ground_state": {"method": "r²SCAN", "program": "dft", "energy_above_hull_meV_per_atom": 12, "magnetic_order": "ferromagnetic", "kind_of_order_is_decided_in_this_method": false}, "notes_on_the_results": {"notes": ["With 2% less and more volume (steps of 0.02 in ln V), and the shape and atoms relaxed, in the same magnetic order, the pressure changes by +1.62 and −1.48 GPa, which is a bulk modulus of 77.3 GPa. Each 1% of volume changes a by 0.42%, b by 0.33% and c by 0.26%.", "The integral of the spin density's size, which is 0.29 μB per atom, changes by −1.49% when squeezed and by +1.04% when stretched, so d ln m/d ln V is 0.63. The net moment changes by −0.034 and +0.023 μB per formula unit.", "Its elastic constants didn't settle whether the structure is mechanically stable, and these results are for it with its symmetry kept.", "The remaining notes are on the crystal's structure and ground state.", "The magnetic order is undecided, since the lowest states are too close to rank with confidence. DFT often gives a metal weak moments that the real one lacks, so this one's may not be real."]}, "run_times": {"this_property": ["r²SCAN relaxation in a fixed cell, 6 runs (36 atoms, 120 k-points, spin-polarised): from 2.2 min (3 steps) to 3.9 min (4 steps) on 16 vCPUs (AMD EPYC), summing to 19 min."]}}